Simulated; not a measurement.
{"formula": "Sb2S3", "space_group": "Pnma", "property": "point defect", "of": {"defect": "S vacancy", "site": ["S", "4c", 0.2048, 0.25, 0.3092]}, "method": {"name": "DD-RSH-CAM supercell at one k-point, with the atoms relaxed from where r²SCAN+rVV10 left them after a search in PBEsol, and corrected for its size, with r²SCAN+rVV10's changes of energy in a larger supercell of 120 atoms", "program": "VASP 6.6.1, with our DFT code for the band gap and the permittivities, and pydefect 0.10.1 for the correction", "known_error": "Seven anion vacancies' levels were 0.2 eV from measured ones on average; those tests had no larger supercell and no relaxation in the hybrid."}, "notes": ["An element's sites are numbered in the order in which the structure lists them.", "The remaining notes are on the crystal's structure and ground state.", "The gap in r²SCAN+rVV10 is typically 20 to 30% too narrow, by our tests."], "caution": "Some of these results are doubtful; see the notes after them.", "values": {"host_band_gap_eV": 1.75, "further_charges_may_be_stable": true}, "structure": {"cell": {"a": 11.472, "b": 3.841, "c": 11.215}, "sites": [["Sb", "4c", 0.029, 0.25, 0.1734], ["Sb", "4c", 0.3525, 0.25, 0.9652], ["S", "4c", 0.0496, 0.25, 0.6224], ["S", "4c", 0.2048, 0.25, 0.3092], ["S", "4c", 0.376, 0.25, 0.5607]], "relaxed_in": "r²SCAN+rVV10", "starting_structure": "a measured one from the Crystallography Open Database"}, "ground_state": {"method": "r²SCAN+rVV10", "program": "our DFT code", "energy_above_hull_meV_per_atom": 0, "magnetic_order": "none"}, "notes_on_the_results": {"notes": ["Charges from +2 to 0 were calculated, in a supercell of 60 atoms whose images lie 11.2 Å apart. There, at one mean-value k-point, away from Γ, VASP relaxed 28 defect structures with PBEsol, and then, with r²SCAN+rVV10, the best at each charge that the defect held. A relaxation stops, often at its first step in the second functional, once it is predicted to gain under 4 meV more in the first or 8 meV in the second, and that gain is counted. One that runs out of steps may have up to 50 meV left. The size correction (after Kumagai and Oba) uses a static permittivity of 11 to 124 by axis. Each of three sites of S had its own search through the charges. The numbers here are for the site S2, on which the defect costs least in r²SCAN+rVV10, to within 0.1 eV, in mid-gap.", "VASP then relaxed the perfect cell and four of the defect's structures in DD-RSH-CAM, on the same lattice but without dispersion forces. The perfect cell's atoms moved by up to 0.06 Å, which gained 0.57 eV, and the defect's structures were given the same moves beforehand. The valence-band top is the perfect cell's highest level, moved by r²SCAN's step from its k-point to the true top. The gap of 1.75 eV is DD-RSH-CAM's by our DFT code on r²SCAN's structure, less the 0.04 eV by which relaxing narrowed it at the cell's k-point. These values leave out spin–orbit coupling, which narrows the ground state's gap by 0.05 eV. DD-RSH-CAM's share of exact exchange falls from 100% at short range to 9% at long range, which is the inverse of the crystal's electronic permittivity, and is half way between at 0.4 Å.", "With r²SCAN+rVV10, VASP also relaxed the states that are stable or nearly so in a larger supercell, of 120 atoms whose images lie 16.0 Å apart, and corrected them likewise. That changed their energies by 0.00 eV at +2, −0.06 eV at +1 and +0.02 eV at 0. DD-RSH-CAM wasn't run in that cell, and its energies at those charges are given the same changes.", "As the Fermi level rises through the gap, the defect's charge seems to go from +2 to 0. (+2/0) lies 1.21 eV above the valence-band top and 0.55 eV below the conduction-band bottom. It takes more than one electron at once (negative U), and there the charge +1 lies 0.22 eV higher.", "Counting from the valence-band top, the study from r²SCAN+rVV10's energies, in HSE06's gap of 1.8 eV, has (+2/0) at 1.15 eV. That puts (+2/0) 0.68 eV below HSE06's conduction-band bottom.", "At a charge of +2, its 3 nearest Sb (at first 2.47 to 2.66 Å away) move by 0.2 to 0.7 Å outwards. At a charge of 0, its 3 nearest Sb (at first 2.47 to 2.66 Å away) move by up to 0.3 Å outwards and 0.7 Å inwards.", "The defect's own relaxation in DD-RSH-CAM gained 0.05 eV at +2, 0.28 eV at +1 and 0.08 eV at 0.", "The following capture's numbers are only for information, and aren't settled, since one of its two states isn't counted as stable. At a charge of 0 the defect can capture a hole from the valence-band top, which frees 0.99 eV. The atoms then move, by 13.1 amu^½ Å in mass-weighted distance, and give 0.70 eV to phonons, so the emission peaks at 0.28 eV. Of that relaxation, 0.10 eV is the correction for the cell's size, mostly for the ions' polarisation beyond it. The motion and its forces are only those within the cell. By the forces that set off that motion, the phonons' mean energy is 10 meV, and so the Huang–Rhys factor is 70. That makes the band 0.20 eV wide at half its height in the cold, and 0.45 eV at 300 K. The two states' parabolas cross 0.03 eV up, which is the classical barrier to capture without light. Any error in DD-RSH-CAM's gap passes into these energies. This capture is at the level (+1/0), 0.99 eV above the valence-band top and 0.77 eV below the conduction-band bottom. That isn't among the levels above, since the state at a charge of +1 misses being stable by 0.22 eV where it comes nearest. In that state, with one unpaired electron and 66% of the atoms' spin on one Sb, its 3 nearest Sb (at first 2.47 to 2.66 Å away) move by up to 0.6 Å outwards and 0.3 Å inwards.", "No run was made at a negative charge, since the search stops where PBEsol shows no level of the defect's own for more electrons, so such a state isn't ruled out.", "The levels on the other sites are only for information, and are from r²SCAN+rVV10's energies in the first supercell, counted from HSE06's valence-band top. On S3 it costs 0.07 eV more in mid-gap, and has (+2/0) at 1.17 eV; (0/−2) at 1.18 eV. On S1 it costs 0.42 eV more in mid-gap, and has (+2/0) at 0.86 eV. Another site is within 0.1 eV of the cheapest somewhere in the gap, and its donor and acceptor levels may differ from the reported site's by over 0.25 eV, so the real crystal may have both sites' levels.", "The study in r²SCAN has these doubts, which the hybrid hasn't tested. With the Fermi level at the conduction-band bottom, Sb on S's site and a distant vacancy of Sb together cost 2.6 eV less, so there this vacancy may turn into such a pair. A separate search, for the crystal's doping limits, found this defect lower in the first supercell, with a formation energy at the valence-band top of 2.63 eV at a charge of −1 and 3.67 eV at −2, though perhaps on another site. So a stable charge or a level may be missing or wrong here.", "The remaining notes are on the crystal's structure and ground state.", "Only estimates put some other structures of this formula higher, so one may still be lower. They rest partly on a stored DFT result in ABINIT's r²SCAN, shifted by a fit to the scale of our DFT code's r²SCAN+rVV10, and partly on a structure that a learned potential relaxed, and DFT didn't."]}, "run_times": {"this_property": ["Our DFT code, r²SCAN DFPT permittivity and Born charges with their ground state (20 atoms, 32 k-points, further k-points of its own for the field's response): 79 s on 16 vCPUs (AMD EPYC).", "Our DFT code, RPA@r²SCAN dielectric matrix at one q-point with its ground state (20 atoms, 2 k-points, 2,061 empty bands, 150 eV screening cutoff): 2.0 min on 16 vCPUs (Intel Xeon).", "Our DFT code, DD-RSH-CAM single point (20 atoms, 32 k-points): 63 s on 32 vCPUs (AMD EPYC).", "Our DFT code, DD-RSH-CAM's screened stand-in single point with band energies (20 atoms, 32 k-points, bands at 1 k-point): 82 s on 32 vCPUs (AMD EPYC).", "Our DFT code, r²SCAN single point, 2 runs (20 atoms): 10 s (20 k-points) and 14 s (90 k-points) on 4 vCPUs.", "Our DFT code, r²SCAN single point with band energies, 6 runs (20 atoms): from 13 s (48 k-points, bands at 4 k-points) to 35 s (20 k-points, bands at 16 k-points) on 4 vCPUs, summing to 2.1 min.", "Our DFT code, HSE06 single point with band energies (20 atoms, 32 k-points, bands at 2 k-points): 1.9 min on 32 vCPUs (AMD EPYC).", "Our DFT code, r²SCAN DFPT Γ-point phonons, permittivity and Born charges with their ground state (20 atoms, 32 k-points, further k-points of its own for the field's response): 2.3 min on 16 vCPUs (AMD EPYC).", "Our DFT code, r²SCAN DFPT Γ-point phonons with their ground state (20 atoms, 126 k-points): 2.0 min on 16 vCPUs (AMD EPYC).", "pydefect, finite-size charge corrections, 40 runs: 2 to 6 s each on 4 vCPUs, summing to 1.8 min.", "Its runs, timed or not, include those on the perfect crystal, and the semilocal search for the defect's structures."]}}